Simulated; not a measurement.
{"formula": "K3HoV2O8", "space_group": "P-3m1", "property": "band gap", "method": {"name": "HSE06, without phonons or spin–orbit coupling", "program": "our DFT code"}, "notes": ["Real 4f levels can lie within the gap, and absorb light below it.", "The remaining notes are on the crystal's structure and ground state.", "Ho is calculated as trivalent, with its 4f electrons held in the core, so their moment and levels are left out. Its PAW file is pslibrary's, regenerated with an added f projector that was set by agreement with VASP."], "structure": {"cell": {"a": 5.902, "c": 7.51}, "sites": [["K", "1a", 0, 0, 0], ["K", "2d", "1/3", "2/3", 0.3182], ["Ho", "1b", 0, 0, 0.5], ["V", "2d", "1/3", "2/3", 0.7599], ["O", "2d", "1/3", "2/3", 0.9789], ["O", "6i", 0.1746, 0.8254, 0.6779]], "relaxed_in": "r²SCAN", "starting_structure": "a calculated one from the Open Quantum Materials Database"}, "values": {"band_gap_eV": 4.98, "gap_type": "indirect", "valence_top_at": "M", "conduction_bottom_at": "Γ", "least_direct_gap_eV": 5.1, "least_direct_gap_at": "Γ"}, "ground_state": {"method": "r²SCAN", "program": "our DFT code", "energy_above_hull_meV_per_atom": 0, "band_gap_eV": 3.8, "magnetic_order_without_4f_moments": "none"}, "notes_on_the_results": {"on_the_method": {"known_error": "In our tests on 35 oxides of early transition metals to which it gave over 4 eV, HSE06's gap was always wider than the measured one, mostly an edge of absorption, by 1.0 eV on average."}}, "run_times": {"this_property": ["Our DFT code, HSE06 single point with band energies (14 atoms, 36 k-points, bands at 4 k-points): 46 s on 16 vCPUs (AMD EPYC)."]}}